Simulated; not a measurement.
{"formula": "NaTlCl2", "space_group": "R-3m", "property": "spin–orbit splittings at the band edges", "method": {"name": "r²SCAN with spin–orbit coupling", "program": "dft", "known_error": "In our tests on 11 semiconductors with no atom heavier than tellurium, r²SCAN's split-off energies were typically 5% under the measured ones (in Carrier and Wei, arXiv:cond-mat/0403409), while its gaps are usually too narrow, and its spin splittings have had only one test against measurement (Sakano et al., arXiv:1205.3005)."}, "notes": ["The bands, and so the gap, were made self-consistent with spin–orbit coupling, with no atom moved.", "The crystal has an inversion, which with time reversal keeps every level twofold, so no band's spins are split.", "Coordinates of k are in the reciprocal axes of the conventional cell.", "The remaining notes are on the crystal's structure and ground state.", "Without spin–orbit coupling, the gap in r²SCAN+rVV10 of a halide of Tl or Pb is typically about 10% too narrow.", "With spin–orbit coupling a gap in r²SCAN+rVV10 is usually too narrow, so it needn't be nearer the real one than the gap without."], "values": {"r²SCAN_gap_without_the_coupling_eV": 3.29, "r²SCAN_gap_with_the_coupling_eV": 3.12, "valence_top_at": "zone-boundary point k = (0, 0, 1.5)", "conduction_bottom_at": "zone-boundary point k = (0, 0.5, 1)", "valence_spin_splitting_meV": 0, "valence_spin_splitting_coefficient_α_eV_Å": 0, "conduction_spin_splitting_meV": 0, "conduction_spin_splitting_coefficient_α_eV_Å": 0}, "structure": {"cell": {"a": 4.098, "c": 21.768}, "sites": [["Na", "3a", 0, 0, 0], ["Tl", "3b", 0, 0, 0.5], ["Cl", "6c", 0, 0, 0.2633]], "relaxed_in": "r²SCAN+rVV10", "starting_structure": "a calculated one from the Alexandria database"}, "ground_state": {"method": "r²SCAN+rVV10", "program": "dft", "energy_above_hull_meV_per_atom": 34, "magnetic_order": "none"}, "notes_on_the_results": {"notes": ["Without the coupling, neither edge is a threefold level that lies clear of the other bands, so no split-off energy is given."]}, "run_times": {"this_property": ["r²SCAN single point, 2 runs (4 atoms): 4 s (108 k-points) and 7 s (392 k-points) on 4 vCPUs (Intel Xeon).", "r²SCAN single point with band energies, 2 runs (4 atoms, 108 k-points): 5 s (bands at 26 k-points) and 7 s (bands at 68 k-points) on 4 vCPUs (Intel Xeon).", "r²SCAN+SOC single point with band energies (4 atoms, 108 k-points, with a search for the band edges over many further k-points): 6 s on 16 vCPUs (Intel Xeon).", "Together these used 3.1 vCPU-minutes."]}}